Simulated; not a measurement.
{"formula": "TiOsSi", "space_group": "Ima2", "property": "optical response and colour of a metal", "method": {"name": "r²SCAN", "program": "dft", "known_error": "In our tests on 21 metals, its reflectance near 633 nm missed the measured one by 4 percentage points in the median, but by 19 to 28 in copper, TiN and AuAl₂, and in an earlier test by 38 in VN."}, "notes": ["The spectrum is that of independent particles, without local fields or spin–orbit coupling. The free electrons' damping isn't calculated, but taken as 0.1 eV. The transitions between bands are smeared by 0.1 eV, and their lifetimes, which would smooth peaks and dips, are left out.", "A reflectance is a flat surface's at normal incidence, and the colour is that of its mirror reflection in daylight. They and ε are means over polarisations. The film is free-standing and has that mean ε, and the sunlight is AM1.5G. The sphere is far smaller than the wavelength, and a value for a range is a mean over photon energy.", "The lowest plasmon is taken as the first energy at which ε₁ rises through zero with an ε₂ under 2, or under 5 if that zero is sharp. The strongest peak of energy loss can lie far higher. Over 8 eV ε₁ often grazes zero, so the plasmon can be many eV wide, and another zero could have counted. Its energy hasn't been tested against measurement."], "caution": "The crystal's structure or ground state is in some doubt; see the notes after the results.", "structure": {"cell": {"a": 7.091, "b": 11.164, "c": 6.471}, "sites": [["Ti", "4b", 0.25, 0.0035, 0], ["Ti", "4b", 0.25, 0.2241, 0.3521], ["Ti", "4b", 0.25, 0.6961, 0.8777], ["Os", "4a", 0, 0, 0.3287], ["Os", "8c", 0.0358, 0.6269, 0.2075], ["Si", "4b", 0.25, 0.0322, 0.5905], ["Si", "8c", 0.0072, 0.6673, 0.579]], "relaxed_in": "r²SCAN", "starting_structure": "a calculated one from the Materials Project"}, "values": {"unscreened_plasma_energy_of_free_electrons_eV": 1.98, "least_unscreened_plasma_energy_over_polarisations_eV": 1.34, "polarisation_of_plasmon_and_onset": "along a", "lowest_plasmon_eV": 22.85, "interband_onset_eV": null, "reflectance_percent": {"450 nm": 55, "550 nm": 54, "633 nm": 54, "650 nm": 53}, "permittivity_at_633_nm": {"ε1": 16, "ε2": 27}, "interband_ε2": {"0.5 eV": 35, "0.75 eV": 32, "1 eV": 26, "1.25 eV": 22, "1.5 eV": 22, "2 eV": 27, "3 eV": 23, "5 eV": 9.8}, "colour_CIELAB": {"L*": 79, "a*": -1, "b*": -1, "C*": 1}, "sunlight_absorbed_by_an_opaque_piece_percent": 46, "daylight_through_a_10_nm_film_percent": 15, "width_of_hyperbolic_range_eV": 0.0, "absorption_of_a_small_sphere_in_water_um2_per_um3": {"400 to 700 nm": 8.6, "700 to 1350 nm": 3.4}, "mean_interband_ε2_from_800_to_2500_nm": 26}, "ground_state": {"method": "r²SCAN", "program": "dft", "energy_above_hull_meV_per_atom": 0, "magnetic_order": "none"}, "notes_on_the_results": {"notes": ["The free electrons' plasma energy is 1.98 eV (2.7 along a, 1.6 along b and 1.3 along c). The plasmon is given for light polarised along a, where the crystal conducts best. That polarisation's ε₁ first rises through zero at 0.67 eV, but with an ε₂ of 29 that is too damped to count as a plasmon. The lowest zero that is sharp, or has little loss, is the plasmon at 22.85 eV.", "Up to 8 eV, the mean ε₂ of the transitions between bands has a local peak of 28 at 2.4 eV. For light polarised along a, the ε₂ of the transitions between bands is already over 1 at 0.3 eV, the lowest energy that is looked at, so no onset is given. A clear window, in which it stays under 1 just above the plasmon, is looked for only where the plasmon lies under 5 eV.", "At 633 nm, depending on the polarisation, it reflects 51% along a, 54% along b and 55% along c, a contrast of 4 points.", "The absorption of a small sphere of it in water has no strong, clear peak between 0.5 and 5 eV, but rises to 48 μm² per μm³ by 5 eV. The sphere's plasmon needs ε₁ near −3.5 and a small ε₂.", "From 4.76 eV to 6.43 eV, ε₁ is negative for one polarisation and positive for another, and that is the widest of several such stretches. But to count as hyperbolic it has to be larger in size than ε₂ in both, and no such range is 0.05 eV wide. Within that stretch it comes nearest at 5.76 eV, where ε is −2.1 + 8.3i along a, 1.6 + 9.3i along b and 1.7 + 9.1i along c.", "The remaining notes are on the crystal's structure and ground state.", "Learned potentials relaxed some other structures of this formula and put them higher, and DFT didn't calculate them, so one may still be lower."]}, "run_times": {"this_property": ["r²SCAN single point with independent-particle optics (18 atoms, 245 k-points, 139 empty bands): 28 min on 16 vCPUs (AMD EPYC)."]}}